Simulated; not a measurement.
{"formula": "HfFeZn2", "space_group": "Cmcm", "property": "plasma frequency and Fermi velocity", "method": {"name": "r²SCAN", "program": "The DFT code and BoltzTraP2 26.3.1", "known_error": "In our tests on 28 metals, its plasma frequencies missed the measured ones by 13% in the median and were mostly too high, most of all in the magnets Fe and FeSn, at 1.7 and 2.6 times the measured."}, "notes": ["BoltzTraP2 interpolated the bands from 701 irreducible k-points. The sums over the Fermi surface are at 300 K, without spin–orbit coupling. The plasma frequency is Drude's, unscreened. All electrons are taken to have one mean free path λ, which isn't calculated. Correlations that make electrons heavier are left out.", "These are the figures of the magnetic order that is given, and can change much with that order.", "The remaining notes are on the crystal's structure and ground state.", "r²SCAN puts the magnetic metals Cr, Fe and Co too low in energy beside many of their compounds, so one that has been made can seem unstable, most of all where that element is among its competing phases.", "r²SCAN can give a metal moments that are too large, or that the real one lacks, and can choose the wrong order."], "caution": "The crystal's structure or ground state is in some doubt; see the notes after the results.", "values": {"plasma_frequency_eV": 3.71, "rms_fermi_velocity_1e5_m_per_s": 3.73, "resistivity_times_mean_free_path_1e-16_ohm_m2": 14.7, "lowest_plasma_frequency_eV": 3.67, "highest_plasma_frequency_eV": 3.74, "resistivity_times_mean_free_path_along_best_axis_1e-16_ohm_m2": 14.0, "resistivity_times_mean_free_path_along_worst_axis_1e-16_ohm_m2": 15.7, "spin_polarisation_of_current_percent": 46}, "structure": {"cell": {"a": 4.191, "b": 9.401, "c": 6.236}, "sites": [["Hf", "4c", 0, 0.0837, 0.25], ["Fe", "4c", 0, 0.793, 0.25], ["Zn", "8f", 0, 0.3727, 0.0549]], "relaxed_in": "r²SCAN", "starting_structure": "a guess, made by putting other elements into a known structure and scaling its cell"}, "ground_state": {"method": "r²SCAN", "program": "dft", "energy_above_hull_meV_per_atom": 177, "magnetic_order": "ferromagnetic", "kind_of_order_is_decided_in_this_method": false}, "notes_on_the_results": {"notes": ["The plasma frequency is 3.74 eV along b, 3.72 along c and 3.67 along a, with a root mean square of 3.71.", "The resistivity times λ is 14.0 × 10⁻¹⁶ Ω m² along a, 14.4 along b and 15.7 along c, with a harmonic mean of 14.7.", "The mean plasma frequency is 3.16 eV for the majority spin and 1.94 eV for the minority spin, which add in squares. In these sums the two spins have 0.31 and 0.27 states per eV and atom, with root-mean-square velocities of 4.38 and 2.83 × 10⁵ m/s. With one relaxation time, the current's spin polarisation is 46%, in favour of the majority spin.", "The remaining notes are on the crystal's structure and ground state.", "The crystal's relaxation moved far from the starting structure.", "The magnetic order is undecided, since the lowest states are too close to rank with confidence."]}, "run_times": {"this_property": ["r²SCAN single point with band energies, 5 runs (8 atoms, 960 k-points, spin-polarised): from 22 s (bands at 108 k-points) to 36 s (bands at 701 k-points) on 16 vCPUs (AMD EPYC), summing to 2.7 min.", "BoltzTraP2, band interpolation and Boltzmann transport, 3 runs (8 atoms, 13 bands): from 7 s (108 irreducible k-points) to 9 s (701 irreducible k-points) on 4 vCPUs (AMD EPYC), summing to 23 s.", "Together these used 44 vCPU-minutes."]}}